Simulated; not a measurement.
{"formula": "KSc(SeO3)2", "space_group": "P6_3mc", "property": "relaxed structure and formation energy", "method": {"name": "r²SCAN", "program": "dft", "known_error": "On oxides and halides in our tests, it missed measured formation enthalpies by 0.07 eV per atom and volumes by 1% on average. Its competing phases and elements may have used any of our builds. Put on one zero, their energies agreed within 0.13 meV per atom in nine of ten, but about one magnetic run in fifty ended in another state."}, "notes": ["A learned potential took the relaxation's first steps, and DFT finished it. No distortion of lower symmetry was looked for, except any that an order of spins or orbitals brings, so the crystal may be unstable against one.", "The hull is built from a list of measured and predicted phases of these elements, in the same method. Most of those were relaxed by a learned potential and then loosely by DFT, which in a few left the potential's cell as it was.", "In our tests the cohesive energies of 22 transition metals missed by 0.4 eV per atom on average, and a compound carries its elements' errors in proportion.", "A label such as Se1 counts that element's sites, in the structure's order.", "The formation energy is relative to bcc K, hcp Sc (ferromagnetic in r²SCAN, unlike the real metal; the moments lower that metal by about 40 meV per Sc atom), trigonal Se and O₂ molecules.", "Our list of phases has no other structure of this formula, so none was compared.", "The gap in r²SCAN is typically 20 to 30% too narrow, by our tests."], "structure": {"cell": {"a": 5.602, "c": 11.695}, "sites": [["K", "2b", "1/3", "2/3", 0], ["Sc", "2b", "1/3", "2/3", 0.3113], ["Se", "2a", 0, 0, 0.349], ["Se", "2b", "1/3", "2/3", 0.6467], ["O", "6c", 0.1561, 0.8439, 0.4167], ["O", "6c", 0.4908, 0.5092, 0.7095]], "relaxed_in": "r²SCAN", "before_relaxation": {"source": "a guess, made by putting other elements into another crystal's structure, and relaxing or resizing it with learned potentials", "space_group": "P6_3mc", "cell": {"a": 5.595, "c": 11.845}, "sites": [["K", "2b", "1/3", "2/3", 0], ["Sc", "2b", "1/3", "2/3", 0.309], ["Se", "2a", 0, 0, 0.3469], ["Se", "2b", "1/3", "2/3", 0.6458], ["O", "6c", 0.1566, 0.8434, 0.4136], ["O", "6c", 0.4913, 0.5087, 0.7078]]}}, "values": {"formation_energy_eV_per_atom": -1.888, "energy_above_hull_meV_per_atom": 0, "cohesive_energy_eV_per_atom": 4.59, "band_gap_eV": 4.62, "gap_is_direct": true, "least_direct_gap_eV": 4.62, "density_g_per_cm3": 3.53, "volume_Å3_per_atom": 15.89, "magnetic_order": "none", "dimensions_of_bonding": 3, "is_polar": true, "nearest_neighbours_Å": {"Se–O": 1.7, "Sc–O": 2.08, "K–O": 2.97}, "neighbours": {"K": "9 O (6 at 2.97 and 3 at 2.99 Å)", "Sc": "6 O (3 at 2.08 and 3 at 2.12 Å) [ScO₆ octahedron]", "Se1": "3 O at 1.71 Å [SeO₃ trigonal pyramid]", "Se2": "3 O at 1.70 Å [SeO₃ trigonal pyramid]", "O1": "1 Se at 1.71 Å, 1 Sc at 2.12 Å (Se–O–Sc 117°) and 2 K at 2.97 Å", "O2": "1 Se at 1.70 Å, 1 Sc at 2.08 Å (Se–O–Sc 171°) and 1 K at 2.99 Å"}, "shortest_distances_of_other_pairs_Å": {"K–Sc": 3.64}, "lowest_mixture_of_other_formulas": [{"formula": "K2Se2O5", "space_group": "Pbca", "share_of_atoms": 0.45, "formation_energy_eV_per_atom": -1.367, "structure_is_from": "the Materials Project"}, {"formula": "Sc2(SeO3)3", "space_group": "P6_3/m", "share_of_atoms": 0.35, "formation_energy_eV_per_atom": -1.937, "structure_is_from": "the Materials Project"}, {"formula": "Sc2O2(SeO3)", "space_group": "P2_1/c", "share_of_atoms": 0.2, "formation_energy_eV_per_atom": -2.751, "structure_is_from": "OQMD"}], "energy_above_that_mixture_meV_per_atom": -44}, "measured": ["Measured on KSc(SeO3)2 (Pnma): optical gap 5.4 eV (298 K, UV-vis diffuse reflectance)."], "notes_on_the_results": {"notes": ["Through its 6 O, Sc shares corners with 6 Se. Through its 3 O, each Se shares corners with 3 Sc. That count leaves out K.", "The relaxed crystal is itself among the listed phases, one built by analogy with a form of RbScSe₂O₆.", "No moments survive from a start with parallel spins.", "The band gap is direct, at Γ."]}, "run_times": {"relaxation_and_ground_state": ["The learned potential PET-MAD, first guess at the structure, which DFT may not use (20 atoms): 11 s on 4 vCPUs (AMD EPYC).", "r²SCAN single point, 2 runs (20 atoms): 24 s (32 k-points, spin-polarised) and 31 s (196 k-points) on 4 vCPUs (Intel Xeon).", "r²SCAN relaxation (20 atoms, 32 k-points, 6 steps): 37 s on 4 vCPUs (Intel Xeon).", "r²SCAN single point with band energies (20 atoms, 32 k-points, bands at 36 k-points): 14 s on 16 vCPUs (Intel Xeon).", "r²SCAN single point with band energies (20 atoms, 32 k-points, bands at 3 k-points): 13 s on 4 vCPUs (Intel Xeon).", "Together these used 11 vCPU-minutes."]}}